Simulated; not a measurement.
{"formula": "HfTa2Cr8Al", "space_group": "P3m1", "property": "electric field gradients and quadrupole couplings", "method": {"name": "r²SCAN", "program": "dft", "known_error": "In our tests on 74 crystals, 83 quadrupole couplings of various elements lay typically 10% from the measured ones, and within 25% four times in five, though small ones can be far off."}, "notes": ["The gradients are for atoms at rest. Vzz is the tensor's principal value of largest size. A coupling is the size of eQVzz/h, for the isotope's tabulated quadrupole moment Q (Stone, IAEA, INDC(NDS)-0833, 2021). A site's number counts its element's sites in the structure's order.", "Spin–orbit coupling is left out, which can move the gradients at and beside Hf and Ta. In our tests it moved some heavy elements' by next to nothing, and Bi's in Bi₂Se₃ by over half.", "The remaining notes are on the crystal's structure and ground state.", "r²SCAN puts the magnetic metals Cr, Fe and Co too low in energy beside many of their compounds, so one that has been made can seem unstable, most of all where that element is among its competing phases."], "caution": "Some of these results are doubtful; see the notes after them.", "structure": {"cell": {"a": 4.865, "c": 7.983}, "sites": [["Hf", "1a", 0, 0, 0], ["Ta", "1b", "1/3", "2/3", 0.1267], ["Ta", "1b", "1/3", "2/3", 0.5033], ["Cr", "1c", "2/3", "1/3", 0.0615], ["Cr", "1c", "2/3", "1/3", 0.5619], ["Cr", "3d", 0.4974, 0.5026, 0.8084], ["Cr", "3d", 0.8368, 0.1632, 0.3165], ["Al", "1a", 0, 0, 0.6243]], "relaxed_in": "r²SCAN", "starting_structure": "a calculated one, made by putting other elements into a structure from the Materials Project or the Crystallography Open Database and relaxing it with the learned potential PET-OMat"}, "values": {"sites": {"Hf": {"Vzz_1e21_V_per_m2": 8.75, "asymmetry": 0.0, "isotope": "177Hf", "quadrupole_coupling_size_MHz": 713, "highest_NQR_line_MHz": 153}, "Ta1": {"Vzz_1e21_V_per_m2": 1.4, "asymmetry": 0.0, "isotope": "181Ta", "quadrupole_coupling_size_MHz": 107, "highest_NQR_line_MHz": 22.9}, "Ta2": {"Vzz_1e21_V_per_m2": -5.2, "asymmetry": 0.0, "isotope": "181Ta", "quadrupole_coupling_size_MHz": 399, "highest_NQR_line_MHz": 85.4}, "Cr1": {"Vzz_1e21_V_per_m2": -3.98, "asymmetry": 0.0, "isotope": "53Cr", "quadrupole_coupling_size_MHz": 14.4, "highest_NQR_line_MHz": 7.21}, "Cr2": {"Vzz_1e21_V_per_m2": -4.96, "asymmetry": 0.0, "isotope": "53Cr", "quadrupole_coupling_size_MHz": 18.0, "highest_NQR_line_MHz": 9.0}, "Cr3": {"Vzz_1e21_V_per_m2": 3.14, "asymmetry": 0.43, "isotope": "53Cr", "quadrupole_coupling_size_MHz": 11.4, "highest_NQR_line_MHz": 5.87}, "Cr4": {"Vzz_1e21_V_per_m2": 1.64, "asymmetry": 0.85, "isotope": "53Cr", "quadrupole_coupling_size_MHz": 5.96, "highest_NQR_line_MHz": 3.32}, "Al": {"Vzz_1e21_V_per_m2": -0.11, "asymmetry": 0.0, "Vzz_axis": "along c (towards a neighbouring Hf)", "isotope": "27Al", "quadrupole_coupling_size_MHz": 0.378, "highest_NQR_line_MHz": 0.113}}}, "ground_state": {"method": "r²SCAN", "program": "dft", "energy_above_hull_meV_per_atom": 179, "magnetic_order": "none"}, "notes_on_the_results": {"notes": ["By Löwdin's projections, Al's p orbital along the axis of Vzz holds 0.84 electrons, and the two across it 0.84 each on average. These counts move charge from anions to cations, so they compare only between sites with like neighbours, and to about 0.03 electron. In our tests an imbalance of under 0.2 electron followed the gradient poorly.", "At Hf, Ta1, Ta2, Cr1, Cr2, Cr3 and Cr4, a coarser mesh of k-points may change the gradient by up to a quarter, or by 0.04 × 10²¹ V/m² where it is small.", "Where the asymmetry is near 1, Vzz's sign and axis say little."]}, "run_times": {"this_property": ["r²SCAN single point with electric field gradients (12 atoms, 1,352 k-points): 29 s on 16 vCPUs (AMD EPYC).", "r²SCAN single point with electric field gradients (12 atoms, 700 k-points): 60 s on 4 vCPUs (AMD EPYC).", "r²SCAN single point (12 atoms, 700 k-points): 69 s on 4 vCPUs (AMD EPYC).", "Together these used 16 vCPU-minutes."]}}